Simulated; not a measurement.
{"formula": "Ba2IrAuGe", "space_group": "P4/nmm", "property": "relaxed structure and formation energy", "method": {"name": "r²SCAN", "program": "our DFT code", "known_error": "On alloys and other crystals with few anions or none in our tests, it missed measured formation enthalpies by 0.05 eV per atom and volumes by 1.5% on average. Its competing phases and elements may have used any of our builds. Put on one zero, their energies agreed within 0.13 meV per atom in nine of ten, but about one magnetic run in fifty ended in another state."}, "notes": ["A learned potential took the relaxation's first steps, and DFT finished it. No distortion of lower symmetry was looked for, except any that an order of spins or orbitals brings, so the crystal may be unstable against one.", "The values with spin–orbit coupling rest on a further run, with no atom moved. All the others leave it out. In our tests on six compounds, our DFT code and VASP differed by 0.01 eV per atom on average in the coupling's effect on the formation energy.", "The hull is built from a list of measured and predicted phases of these elements, in the same method. Most of those were relaxed by a learned potential and then loosely by DFT, which in a few left the potential's cell as it was.", "In our tests the cohesive energies of 22 transition metals missed by 0.4 eV per atom on average, and a compound carries its elements' errors in proportion.", "The states at the Fermi level are averaged over about 0.1 eV.", "A label such as Ba1 counts that element's sites, in the structure's order.", "The formation energy is relative to bcc Ba, fcc Ir, fcc Au and diamond Ge.", "Our list of phases has no other structure of this formula, so none was compared."], "structure": {"origin_choice": 2, "cell": {"a": 4.364, "c": 16.338}, "sites": [["Ba", "2c", 0.25, 0.25, 0.1679], ["Ba", "2c", 0.25, 0.25, 0.5927], ["Ir", "2a", 0.75, 0.25, 0], ["Au", "2c", 0.25, 0.25, 0.3794], ["Ge", "2c", 0.25, 0.25, 0.9242]], "relaxed_in": "r²SCAN", "before_relaxation": {"source": "a calculated one from the Alexandria database", "space_group": "P4/nmm", "origin_choice": 2, "cell": {"a": 4.418, "c": 16.316}, "sites": [["Ba", "2c", 0.25, 0.25, 0.168], ["Ba", "2c", 0.25, 0.25, 0.5917], ["Ir", "2a", 0.75, 0.25, 0], ["Au", "2c", 0.25, 0.25, 0.3785], ["Ge", "2c", 0.25, 0.25, 0.9232]]}}, "values": {"formation_energy_eV_per_atom": -0.655, "energy_above_hull_meV_per_atom": 64, "cohesive_energy_eV_per_atom": 4.36, "band_gap_eV": 0.0, "states_at_fermi_level_per_eV_per_atom": 0.66, "unenhanced_sommerfeld_coefficient_mJ_per_K2_per_mol_of_atoms": 1.55, "density_g_per_cm3": 7.86, "volume_Å3_per_atom": 31.11, "magnetic_order": "none", "formation_energy_with_spin_orbit_eV_per_atom": -0.642, "band_gap_with_spin_orbit_eV": 0.0, "states_at_fermi_level_with_spin_orbit_per_eV_per_atom": 0.66, "dimensions_of_bonding": 3, "is_polar": false, "nearest_neighbours_Å": {"Ir–Ge": 2.51, "Ba–Au": 3.12, "Ba–Ge": 3.43}, "neighbours": {"Ba1": "4 Ge at 3.43 Å, 1 Au at 3.45 Å and 4 Ir at 3.51 Å [1 more Ge at 3.98 Å]", "Ba2": "5 Au (4 at 3.12 and 1 at 3.49 Å) [square pyramid]", "Ir": "4 Ge at 2.51 Å, 4 Ir at 3.09 Å and 4 Ba at 3.51 Å", "Au": "6 Ba (4 at 3.12, 1 at 3.45 and 1 at 3.49 Å) [octahedron, uneven bonds, angles 82 to 98°]", "Ge": "4 Ir at 2.51 Å and 4 Ba at 3.43 Å [1 more Ba at 3.98 Å]"}, "shortest_distances_of_other_pairs_Å": {"Ge–Ge": 3.96}, "lowest_mixture_of_other_formulas": [{"formula": "BaIrGe", "space_group": "P4/nmm", "share_of_atoms": 0.6, "formation_energy_eV_per_atom": -0.674, "structure_is_from": "OQMD"}, {"formula": "BaAu", "space_group": "Pnma", "share_of_atoms": 0.4, "formation_energy_eV_per_atom": -0.789, "structure_is_from": "the Materials Project"}], "energy_above_that_mixture_meV_per_atom": 64}, "notes_on_the_results": {"notes": ["No lower state came from starting with parallel or opposed spins."]}, "run_times": {"relaxation_and_ground_state": ["The learned potential PET-MAD, first guess at the structure, which DFT may not use (10 atoms): 11 s on 4 vCPUs (Intel Xeon).", "Our DFT code, r²SCAN single point, 9 runs (10 atoms): from 13 s (128 k-points, light settings) to 30 s (128 k-points, spin-polarised, light settings) on 4 vCPUs (AMD EPYC), summing to 3.6 min.", "Our DFT code, r²SCAN single point, 2 runs (20 atoms, 64 k-points, spin-polarised, light settings): 18 to 21 s each on 16 vCPUs (AMD EPYC).", "Our DFT code, r²SCAN relaxation (10 atoms, 144 k-points, 6 steps): 14 s on 16 vCPUs (AMD EPYC).", "Our DFT code, r²SCAN single point with band energies (10 atoms, 243 k-points, bands at 100 k-points): 14 s on 16 vCPUs (AMD EPYC).", "Our DFT code, r²SCAN single point with density of states (10 atoms, 98 k-points, 784-point k-mesh for the density of states): 11 s on 16 vCPUs (AMD EPYC).", "Our DFT code, r²SCAN+SOC single point with density of states (10 atoms, 98 k-points, 784-point k-mesh for the density of states): 36 s on 16 vCPUs (AMD EPYC).", "Together these used 45 vCPU-minutes."]}}